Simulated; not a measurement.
{"formula": "P3N3Br3F3", "space_group": "Cmc2_1", "property": "spin–orbit splittings at the band edges", "method": {"name": "r²SCAN with spin–orbit coupling", "program": "dft", "known_error": "In our tests on 11 semiconductors with no atom heavier than tellurium, r²SCAN's split-off energies were typically 5% under the measured ones (in Carrier and Wei, arXiv:cond-mat/0403409), while its gaps are usually too narrow, and its spin splittings have had only one test against measurement (Sakano et al., arXiv:1205.3005)."}, "notes": ["The bands, and so the gap, were made self-consistent with spin–orbit coupling, with no atom moved.", "Coordinates of k are in the reciprocal axes of the conventional cell.", "The remaining notes are on the crystal's structure and ground state.", "In a crystal of molecules, the gap in r²SCAN+rVV10 was typically 35 to 45% narrower than by G₀W₀ in our tests."], "structure": {"cell": {"a": 12.304, "b": 9.885, "c": 7.771}, "sites": [["P", "4a", 0, 0.1591, 0], ["P", "8b", 0.112, 0.2985, 0.2485], ["N", "4a", 0, 0.346, 0.3283], ["N", "8b", 0.1098, 0.191, 0.0973], ["Br", "4a", 0, 0.2457, 0.7442], ["Br", "8b", 0.2127, 0.4693, 0.1812], ["F", "4a", 0, 0.0065, 0.9555], ["F", "8b", 0.1803, 0.2364, 0.3957]], "relaxed_in": "r²SCAN+rVV10", "starting_structure": "a measured one from the Crystallography Open Database"}, "values": {"r²SCAN_gap_without_the_coupling_eV": 5.02, "r²SCAN_gap_with_the_coupling_eV": 4.98, "valence_top_at": "near k = (0.67, 0, 0)", "conduction_bottom_at": "Γ", "valence_spin_splitting_meV": 50, "valence_spin_splitting_coefficient_α_eV_Å": 0.18, "conduction_spin_splitting_meV": 0, "conduction_spin_splitting_coefficient_α_eV_Å": "under 0.05"}, "ground_state": {"method": "r²SCAN+rVV10", "program": "dft", "energy_above_hull_meV_per_atom": 29, "magnetic_order": "none"}, "notes_on_the_results": {"notes": ["Without the coupling, neither edge is a threefold level that lies clear of the other bands, so no split-off energy is given.", "Spins at the valence edge: the band's two branches lie 50 meV apart. The edge lies 0.170 Å⁻¹ from the zone-boundary point k = (1, 0, 0), where time reversal makes them meet, and 17 meV higher than the band there. Near that point they part by 2αk, with a linear coefficient α of 0.18 eV Å along [1 0 0] and next to nothing across it. The spins keep mostly to one axis, along [0 1 0]. Their component along it makes up 96% of their squared length, with each direction of k weighted by its splitting squared. Rashba's pattern makes up 69% of the spins' squared length, with the same weights.", "Spins at the conduction edge: the band's two branches lie within 1 meV of each other. Near Γ they have no splitting that is linear in k, or one with a coefficient under 0.05 eV Å. The fit gives about 0.017, which is too small to be resolved here.", "The remaining notes are on the crystal's structure and ground state.", "Its volume ends 7% smaller than in the measured structure from which it began. The calculation leaves out thermal and zero-point expansion."]}, "run_times": {"this_property": ["r²SCAN single point (24 atoms, 3×3×3 k-mesh): 16 s on 4 vCPUs (AMD EPYC).", "r²SCAN single point (24 atoms, 105 k-points): 15 s on 16 vCPUs (AMD EPYC).", "r²SCAN single point with band energies (24 atoms, 3×3×3 k-mesh, bands at 57 k-points): 18 s on 16 vCPUs (AMD EPYC).", "r²SCAN single point with band energies (24 atoms, 3×3×3 k-mesh, bands at 8 k-points): 19 s on 4 vCPUs (AMD EPYC).", "r²SCAN+SOC single point with band energies (24 atoms, 3×3×3 k-mesh, with a search for the band edges over many further k-points): 90 s on 16 vCPUs (AMD EPYC).", "Together these used 35 vCPU-minutes."]}}